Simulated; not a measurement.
{"material": "Ti on diamond(001)", "family": "contacts to diamond", "design": {"semiconductor": "diamond", "face": "(001)", "contact": "Ti", "termination": null}, "name": "Ti on diamond(001)", "semiconductor": "diamond", "semiconductor_face": "(001)", "contact": "Ti", "contact_structure": "hcp", "contact_space_group": "P6_3/mmc", "spin": "none, so any magnetic order is left out", "terminating_element": null, "segregated_element": null, "method": "Periodic cells of alternating semiconductor and contact, each with two interfaces and its own orientation of the contact, which takes the strain. The learned potential PET-MAD chose each cell's endings and arrangement. Our DFT code then relaxed all but the semiconductor's middle in r²SCAN (PAW, 480 eV). A barrier joins r²SCAN's Fermi level to the bulk's HSE06 band edges through the electrostatic potential in that middle, with spin–orbit coupling in the valence edge. It and the interface energy are means of the cell's two interfaces. The interface energy is against the bulk semiconductor and the strained contact, whose strain energy is the learned potential's, at the chemical potentials given, which are in the middle of any range that is left free, and against the pure element for any added atoms. That with no reservoir has each cell at the potentials that favour it least, of those that the two crystals allow. A relaxation has settled once its forces are under 0.12 eV/Å and the next step promises under 0.03 eV, or once they are under 0.35 eV/Å and two steps have gained under 0.03 eV.", "check_against_measurements": {"summary": "This method failed its comparison with measurements on such contacts. Against published hole barriers of 38 contacts on bare or terminated diamond, it was 0.62 eV off (root mean square), and 0.31 eV too high on average. The difference between two contacts or terminations was 0.66 eV off, which ties with the 0.67 eV of predicting none. Compounds and interface energies are unchecked. That comparison came before terminated faces were made to keep their order, and a rerun of most of those cases was no better. The calculated gap is 5.30 eV, against a measured 5.47 (as quoted by Baumann and Nemanich, Journal of Applied Physics 83, 2072, 1998). So these values are this method's, and aren't known to be a real contact's.", "properties": {}}, "notes": ["every interface is clean and at 0 K; the search lets the outer 3 to 4 Å of each crystal mix, which for a reactive metal can take up most or all of the contact, as that may be only 11 Å thick", "the search is short and can miss the lowest arrangement, and the barriers have no image lowering or band bending", "the k-mesh is shifted to leave out the zone's centre, so states at a band's very edge aren't sampled; a negative barrier means that the Fermi level lies in the band, and its size is rough", "VASP supplied the band edges' small steps from the k-mesh to the true extrema, and the spin–orbit shift"], "electron_barrier_eV": 3.64, "hole_barrier_eV": 1.66, "hse06_band_gap_eV": 5.3, "interface_energy_J_per_m2": 1.85, "interface_energy_with_no_reservoir_J_per_m2": 1.85, "values_are": "means over the cells", "cells_without_a_result": 0, "barrier_standard_error_eV": 0.08, "barrier_standard_error_is": "from the 0.14 eV by which such a contact's cells usually scatter", "chemical_potentials_against_the_elements_eV": {"C": 0.0, "Ti": 0.0}, "cells": [{"contact_face": "(0001)", "contact_strains_percent": [2.9, -0.9], "area_angstrom2": 38.0, "formula": "C132Ti30", "electron_barrier_eV": 3.63, "hole_barrier_eV": 1.67, "interface_energy_J_per_m2": 1.72, "k_mesh": [6, 4, 1], "largest_force_eV_per_angstrom": 0.201, "relaxation_settled": true, "thickest_mixed_layer_angstrom": 0.0, "contact_atoms": 30, "contact_atoms_over_3.6_angstrom_from_the_semiconductors": 20, "structure_from_the_learned_potential": {"lattice_angstrom": [[-5.035, 0.0, 0.0], [-2.518, -7.553, 0.0], [-1.863, -2.148, 33.346]], "species": ["Ti", "Ti", "Ti", "Ti", "Ti", "Ti", "Ti", "Ti", "Ti", "Ti", "C", "C", "C", "C", "C", "C", "C", "C", "C", "C", "C", "C", "C", "C", "C", "C", "C", "C", "C", "C", "C", "C", "C", "C", "C", "C", "C", "C", "C", "C", "C", "C", "C", "C", "C", "C", "C", "C", "C", "C", "C", "C", "C", "C", "C", "C", "C", "C", "C", "C", "C", "C", "C", "C", "C", "C", "C", "C", "C", "C", "C", "C", "C", "C", "C", "C", "C", "C", "C", "C", "C", "C", "C", "C", "C", "C", "C", "C", "C", "C", "C", "C", "C", "C", "C", "C", "C", "C", "C", "C", "C", "C", "C", "C", "C", "C", "C", "C", "C", "C", "C", "C", "C", "C", "C", "C", "C", "C", "C", "C", "C", "C", "C", "C", "C", "C", "C", "C", "C", "C", "C", "C", "C", "C", "C", "C", "C", "C", "C", "C", "C", "C", "Ti", "Ti", "Ti", "Ti", "Ti", "Ti", "Ti", "Ti", "Ti", "Ti", "Ti", "Ti", "Ti", "Ti", "Ti", "Ti", "Ti", "Ti", "Ti", "Ti"], "cartesian_positions_angstrom": [[-5.553, -2.681, -13.741], [-3.02, -7.126, -13.641], [-3.186, -4.119, -13.625], [-5.589, -5.861, -13.578], [-3.191, -1.214, -13.548], [-6.324, -4.101, -11.543], [-1.238, -1.196, -11.429], [-3.804, -5.707, -11.39], [-6.298, -7.221, -10.998], [-3.778, -2.766, -10.993], [-4.994, -1.244, -9.865], [-2.556, -1.244, -9.866], [-5.017, -4.247, -9.715], [-2.528, -4.231, -9.703], [-2.508, -5.853, -9.678], [-5.039, -5.873, -9.666], [-1.258, -1.252, -9.014], [-3.774, -1.252, -8.988], [-6.29, -3.88, -8.894], [-3.772, -3.865, -8.87], [-3.772, -6.202, -8.857], [-6.292, -6.204, -8.86], [-1.254, -2.543, -8.088], [-3.769, -7.533, -8.066], [-3.779, -2.539, -8.04], [-6.298, -7.524, -8.035], [-6.292, -5.024, -7.882], [-3.771, -5.035, -7.878], [-2.51, -2.529, -7.164], [-5.038, -2.521, -7.156], [-0.0, 0.009, -7.144], [-2.518, 0.008, -7.153], [-2.512, -5.027, -7.037], [-5.034, -5.033, -7.04], [-2.515, -1.262, -6.266], [-5.038, -1.257, -6.26], [-2.516, -3.755, -6.208], [-5.034, -3.758, -6.217], [-2.519, -6.304, -6.203], [-5.034, -6.307, -6.21], [-3.776, -1.255, -5.362], [-1.258, -1.262, -5.36], [-3.777, -3.757, -5.325], [-1.254, -3.756, -5.329], [-6.291, -6.306, -5.328], [-3.78, -6.308, -5.324], [-3.779, -0.002, -4.446], [-3.777, -2.508, -4.447], [-6.292, -5.031, -4.444], [-3.779, -5.032, -4.442], [-1.256, -0.007, -4.446], [-1.258, -2.51, -4.444], [-5.036, -5.036, -3.561], [-5.036, -2.518, -3.561], [-2.518, -5.036, -3.561], [-2.518, -2.518, -3.561], [-2.518, 0.0, -3.561], [0.0, 0.0, -3.561], [-5.036, -3.777, -2.67], [-5.036, -1.259, -2.67], [-2.518, -3.777, -2.67], [-2.518, -1.259, -2.67], [-5.036, -6.294, -2.67], [-2.518, -6.294, -2.67], [-3.777, -6.294, -1.78], [-3.777, -3.777, -1.78], [-6.294, -6.294, -1.78], [-6.294, -3.777, -1.78], [-1.259, -1.259, -1.78], [-3.777, -1.259, -1.78], [-3.777, -5.036, -0.89], [-3.777, -2.518, -0.89], [-6.294, -5.036, -0.89], [-1.259, -2.518, -0.89], [-1.259, 0.0, -0.89], [-3.777, 0.0, -0.89], [-2.518, -7.553, 0.0], [-2.518, -5.036, 0.0], [-5.036, -7.553, 0.0], [-5.036, -5.036, 0.0], [-5.036, -2.518, 0.0], [-2.518, -2.518, 0.0], [-2.518, -6.294, 0.89], [-2.518, -3.777, 0.89], [-5.036, -6.294, 0.89], [-5.036, -3.777, 0.89], [-5.036, -1.259, 0.89], [-2.518, -1.259, 0.89], [-3.777, -1.259, 1.78], [-6.294, -6.294, 1.78], [-1.259, -1.259, 1.78], [-3.777, -6.294, 1.78], [-3.777, -3.777, 1.78], [-1.259, -3.777, 1.78], [-6.294, -7.553, 2.67], [-6.294, -5.036, 2.67], [-3.777, -7.553, 2.67], [-3.777, -5.036, 2.67], [-3.777, -2.518, 2.67], [-1.259, -2.518, 2.67], [-2.518, -2.518, 3.561], [-5.036, -7.553, 3.561], [-5.036, -2.518, 3.561], [-2.518, -7.553, 3.561], [-2.518, -5.036, 3.561], [-5.036, -5.036, 3.561], [-2.519, -1.248, 4.436], [-5.033, -3.793, 4.437], [-5.037, -1.244, 4.442], [-2.517, -3.79, 4.44], [-2.516, -6.289, 4.47], [-5.038, -6.296, 4.471], [-1.263, -1.252, 5.326], [-3.772, -1.244, 5.316], [-1.255, -3.789, 5.318], [-3.779, -3.783, 5.314], [-3.78, -6.296, 5.367], [-6.293, -6.294, 5.372], [-3.778, -2.516, 6.151], [-1.258, -2.524, 6.155], [-1.262, -0.004, 6.265], [-3.774, -0.009, 6.263], [-6.291, -5.028, 6.265], [-3.78, -5.022, 6.264], [-5.035, -2.528, 6.997], [-2.516, -2.516, 6.992], [-5.032, -0.022, 7.147], [-2.515, -5.001, 7.148], [-2.521, -0.022, 7.185], [-5.04, -5.014, 7.192], [-5.036, -1.348, 7.969], [-2.516, -3.685, 7.982], [-2.52, -1.353, 7.975], [-5.038, -3.677, 7.998], [-2.523, -6.293, 8.092], [-5.036, -6.298, 8.125], [-1.25, -1.688, 8.778], [-3.764, -3.331, 8.804], [-3.789, -1.712, 8.796], [-1.274, -3.309, 8.824], [-6.337, -6.308, 8.978], [-3.736, -6.306, 8.98], [-2.507, -4.773, 10.111], [-5.025, -0.316, 10.111], [-5.05, -6.332, 10.54], [-2.466, -1.82, 10.534], [-4.987, -3.39, 10.613], [-3.1, -6.322, 12.663], [-0.689, -1.681, 12.708], [-3.176, -3.416, 12.743], [-3.281, -0.376, 12.762], [-5.805, -4.785, 12.817], [-4.966, -0.266, 15.06], [-4.914, -6.354, 15.021], [-2.469, -4.859, 15.088], [-4.94, -3.262, 15.07], [-2.427, -1.85, 15.08], [-3.222, -0.254, 17.368], [-3.233, -6.4, 17.412], [-5.689, -4.81, 17.371], [-3.247, -3.28, 17.424], [-0.689, -1.84, 17.408]]}, "structure_relaxed_in_r2scan": {"lattice_angstrom": [[-5.035, 0.0, 0.0], [-2.518, -7.553, 0.0], [-1.934, -2.071, 33.314]], "species": ["Ti", "Ti", "Ti", "Ti", "Ti", "Ti", "Ti", "Ti", "Ti", "Ti", "C", "C", "C", "C", "C", "C", "C", "C", "C", "C", "C", "C", "C", "C", "C", "C", "C", "C", "C", "C", "C", "C", "C", "C", "C", "C", "C", "C", "C", "C", "C", "C", "C", "C", "C", "C", "C", "C", "C", "C", "C", "C", "C", "C", "C", "C", "C", "C", "C", "C", "C", "C", "C", "C", "C", "C", "C", "C", "C", "C", "C", "C", "C", "C", "C", "C", "C", "C", "C", "C", "C", "C", "C", "C", "C", "C", "C", "C", "C", "C", "C", "C", "C", "C", "C", "C", "C", "C", "C", "C", "C", "C", "C", "C", "C", "C", "C", "C", "C", "C", "C", "C", "C", "C", "C", "C", "C", "C", "C", "C", "C", "C", "C", "C", "C", "C", "C", "C", "C", "C", "C", "C", "C", "C", "C", "C", "C", "C", "C", "C", "C", "C", "Ti", "Ti", "Ti", "Ti", "Ti", "Ti", "Ti", "Ti", "Ti", "Ti", "Ti", "Ti", "Ti", "Ti", "Ti", "Ti", "Ti", "Ti", "Ti", "Ti"], "cartesian_positions_angstrom": [[-5.513, -2.724, -13.663], [-2.994, -7.201, -13.644], [-3.156, -4.164, -13.61], [-5.583, -5.886, -13.612], [-3.123, -1.242, -13.606], [-6.366, -4.245, -11.502], [-1.234, -1.238, -11.445], [-3.833, -5.812, -11.448], [-6.324, -7.259, -11.05], [-3.806, -2.814, -11.054], [-4.996, -1.26, -9.872], [-2.566, -1.259, -9.888], [-5.023, -4.215, -9.72], [-2.529, -4.194, -9.701], [-2.5, -5.858, -9.712], [-5.052, -5.873, -9.693], [-1.26, -1.257, -9.031], [-3.775, -1.26, -8.974], [-6.296, -3.872, -8.889], [-3.777, -3.871, -8.864], [-3.778, -6.198, -8.886], [-6.296, -6.199, -8.858], [-1.255, -2.537, -8.095], [-3.779, -7.531, -8.091], [-3.78, -2.542, -8.048], [-6.293, -7.53, -8.047], [-6.293, -5.03, -7.892], [-3.779, -5.038, -7.893], [-2.513, -2.527, -7.168], [-5.041, -2.523, -7.159], [-0.004, 0.007, -7.165], [-2.514, 0.004, -7.159], [-2.517, -5.033, -7.05], [-5.036, -5.035, -7.044], [-2.516, -1.264, -6.268], [-5.037, -1.256, -6.266], [-2.519, -3.761, -6.214], [-5.035, -3.762, -6.21], [-2.521, -6.307, -6.216], [-5.032, -6.309, -6.212], [-3.776, -1.257, -5.36], [-1.259, -1.263, -5.362], [-3.776, -3.762, -5.328], [-1.261, -3.765, -5.332], [-6.296, -6.307, -5.334], [-3.775, -6.311, -5.329], [-3.777, -0.001, -4.452], [-3.776, -2.511, -4.452], [-6.294, -5.036, -4.449], [-3.777, -5.038, -4.448], [-1.259, -0.01, -4.451], [-1.259, -2.516, -4.452], [-5.036, -5.036, -3.561], [-5.036, -2.518, -3.561], [-2.518, -5.036, -3.561], [-2.518, -2.518, -3.561], [-2.518, 0.0, -3.561], [0.0, 0.0, -3.561], [-5.036, -3.777, -2.67], [-5.036, -1.259, -2.67], [-2.518, -3.777, -2.67], [-2.518, -1.259, -2.67], [-5.036, -6.294, -2.67], [-2.518, -6.294, -2.67], [-3.777, -6.294, -1.78], [-3.777, -3.777, -1.78], [-6.294, -6.294, -1.78], [-6.294, -3.777, -1.78], [-1.259, -1.259, -1.78], [-3.777, -1.259, -1.78], [-3.777, -5.036, -0.89], [-3.777, -2.518, -0.89], [-6.294, -5.036, -0.89], [-1.259, -2.518, -0.89], [-1.259, 0.0, -0.89], [-3.777, 0.0, -0.89], [-2.518, -7.553, 0.0], [-2.518, -5.036, 0.0], [-5.036, -7.553, 0.0], [-5.036, -5.036, 0.0], [-5.036, -2.518, 0.0], [-2.518, -2.518, 0.0], [-2.518, -6.294, 0.89], [-2.518, -3.777, 0.89], [-5.036, -6.294, 0.89], [-5.036, -3.777, 0.89], [-5.036, -1.259, 0.89], [-2.518, -1.259, 0.89], [-3.777, -1.259, 1.78], [-6.294, -6.294, 1.78], [-1.259, -1.259, 1.78], [-3.777, -6.294, 1.78], [-3.777, -3.777, 1.78], [-1.259, -3.777, 1.78], [-6.294, -7.553, 2.67], [-6.294, -5.036, 2.67], [-3.777, -7.553, 2.67], [-3.777, -5.036, 2.67], [-3.777, -2.518, 2.67], [-1.259, -2.518, 2.67], [-2.518, -2.518, 3.561], [-5.036, -7.553, 3.561], [-5.036, -2.518, 3.561], [-2.518, -7.553, 3.561], [-2.518, -5.036, 3.561], [-5.036, -5.036, 3.561], [-2.518, -1.247, 4.442], [-5.034, -3.789, 4.439], [-5.036, -1.245, 4.44], [-2.52, -3.791, 4.442], [-2.519, -6.294, 4.474], [-5.036, -6.294, 4.471], [-1.259, -1.246, 5.324], [-3.776, -1.247, 5.324], [-1.256, -3.79, 5.321], [-3.78, -3.788, 5.325], [-3.781, -6.291, 5.379], [-6.292, -6.296, 5.378], [-3.774, -2.518, 6.161], [-1.261, -2.519, 6.158], [-1.265, -0.007, 6.27], [-3.773, -0.009, 6.273], [-6.293, -5.028, 6.27], [-3.779, -5.025, 6.275], [-5.036, -2.523, 7.001], [-2.516, -2.512, 7.008], [-5.038, -0.024, 7.156], [-2.516, -5.015, 7.16], [-2.517, -0.016, 7.203], [-5.038, -5.012, 7.2], [-5.034, -1.355, 7.969], [-2.517, -3.684, 7.972], [-2.517, -1.349, 7.998], [-5.034, -3.68, 7.998], [-2.519, -6.297, 8.085], [-5.034, -6.29, 8.142], [-1.244, -1.678, 8.804], [-3.764, -3.36, 8.808], [-3.793, -1.696, 8.824], [-1.273, -3.338, 8.829], [-6.333, -6.294, 8.983], [-3.728, -6.294, 8.999], [-2.487, -4.738, 10.165], [-5.004, -0.295, 10.161], [-5.061, -6.304, 10.556], [-2.457, -1.738, 10.57], [-4.964, -3.302, 10.597], [-3.163, -6.306, 12.717], [-0.69, -1.666, 12.721], [-3.161, -3.396, 12.715], [-3.3, -0.326, 12.755], [-5.82, -4.793, 12.766], [-5.012, -0.233, 15.078], [-4.949, -6.326, 15.039], [-2.502, -4.83, 15.093], [-4.964, -3.258, 15.06], [-2.468, -1.823, 15.094], [-3.232, -0.244, 17.315], [-3.262, -6.353, 17.377], [-5.718, -4.79, 17.336], [-3.268, -3.274, 17.378], [-0.701, -1.83, 17.351]]}}, {"contact_face": "(0001)", "contact_strains_percent": [-0.9, -2.0], "area_angstrom2": 50.7, "formula": "C160Ti42", "electron_barrier_eV": 3.66, "hole_barrier_eV": 1.64, "interface_energy_J_per_m2": 1.88, "k_mesh": [6, 4, 1], "largest_force_eV_per_angstrom": 0.335, "relaxation_settled": true, "thickest_mixed_layer_angstrom": 0.0, "contact_atoms": 42, "contact_atoms_over_3.6_angstrom_from_the_semiconductors": 28, "structure_from_the_learned_potential": {"lattice_angstrom": [[-5.035, 0.0, 0.0], [-2.518, -10.071, 0.0], [1.47, 0.931, 31.716]], "species": ["Ti", "Ti", "Ti", "Ti", "Ti", "Ti", "Ti", "Ti", "Ti", "Ti", "Ti", "Ti", "Ti", "Ti", "C", "C", "C", "C", "C", "C", "C", "C", "C", "C", "C", "C", "C", "C", "C", "C", "C", "C", "C", "C", "C", "C", "C", "C", "C", "C", "C", "C", "C", "C", "C", "C", "C", "C", "C", "C", "C", "C", "C", "C", "C", "C", "C", "C", "C", "C", "C", "C", "C", "C", "C", "C", "C", "C", "C", "C", "C", "C", "C", "C", "C", "C", "C", "C", "C", "C", "C", "C", "C", "C", "C", "C", "C", "C", "C", "C", "C", "C", "C", "C", "C", "C", "C", "C", "C", "C", "C", "C", "C", "C", "C", "C", "C", "C", "C", "C", "C", "C", "C", "C", "C", "C", "C", "C", "C", "C", "C", "C", "C", "C", "C", "C", "C", "C", "C", "C", "C", "C", "C", "C", "C", "C", "C", "C", "C", "C", "C", "C", "C", "C", "C", "C", "C", "C", "C", "C", "C", "C", "C", "C", "C", "C", "C", "C", "C", "C", "C", "C", "C", "C", "C", "C", "C", "C", "C", "C", "C", "C", "C", "C", "Ti", "Ti", "Ti", "Ti", "Ti", "Ti", "Ti", "Ti", "Ti", "Ti", "Ti", "Ti", "Ti", "Ti", "Ti", "Ti", "Ti", "Ti", "Ti", "Ti", "Ti", "Ti", "Ti", "Ti", "Ti", "Ti", "Ti", "Ti"], "cartesian_positions_angstrom": [[-5.362, -3.322, -13.659], [-2.841, -1.724, -13.647], [-2.827, -7.562, -13.662], [-0.247, -0.412, -13.622], [-2.762, -4.648, -13.634], [-5.404, -8.985, -13.609], [-5.399, -6.126, -13.614], [-1.261, -1.794, -11.417], [-3.778, -3.28, -11.435], [-3.759, -9.019, -11.399], [-3.759, -6.107, -11.399], [-6.305, -7.558, -11.075], [-1.256, -4.638, -10.993], [-3.774, -0.41, -10.992], [-5.073, -6.171, -9.86], [-5.074, -8.947, -9.86], [-2.473, -8.95, -9.858], [-2.475, -6.165, -9.859], [-5.024, -1.729, -9.661], [-2.504, -3.306, -9.664], [-2.528, -1.719, -9.652], [-5.046, -3.315, -9.659], [-3.775, -6.25, -9.017], [-3.776, -8.863, -9.021], [-6.289, -8.861, -8.982], [-6.291, -6.253, -8.985], [-1.256, -1.364, -8.847], [-3.774, -3.677, -8.858], [-1.255, -3.685, -8.84], [-3.778, -1.357, -8.84], [-3.782, -7.559, -8.094], [-6.285, -7.554, -8.05], [-1.262, -0.037, -8.059], [-3.771, -4.997, -8.056], [-3.767, -0.048, -8.019], [-1.263, -4.996, -8.018], [-1.253, -2.517, -7.859], [-3.773, -2.528, -7.865], [-5.033, -7.559, -7.17], [-2.516, -7.563, -7.186], [-5.036, -0.017, -7.151], [-2.511, -0.024, -7.136], [-5.032, -5.024, -7.142], [-2.519, -5.026, -7.132], [-5.03, -2.521, -7.022], [-2.514, -2.528, -7.022], [-2.522, -6.307, -6.26], [-5.031, -6.297, -6.261], [-2.518, -8.82, -6.265], [-5.024, -8.822, -6.26], [-5.04, -1.247, -6.198], [-2.516, -1.257, -6.187], [-5.03, -3.79, -6.194], [-2.512, -3.794, -6.184], [-6.292, -6.308, -5.358], [-3.769, -8.814, -5.358], [-6.292, -8.817, -5.364], [-3.778, -6.296, -5.356], [-1.255, -1.25, -5.315], [-3.774, -3.787, -5.317], [-3.782, -1.247, -5.319], [-1.25, -3.793, -5.315], [-6.295, -7.566, -4.462], [-3.776, -7.557, -4.462], [-3.775, -5.038, -4.445], [-6.295, -5.045, -4.449], [-3.775, -10.069, -4.446], [-6.295, -10.07, -4.444], [-1.26, -2.521, -4.441], [-3.776, -2.518, -4.438], [-5.036, -10.071, -3.561], [-5.036, -7.553, -3.561], [-5.036, -5.036, -3.561], [-2.518, -10.071, -3.561], [-2.518, -7.553, -3.561], [-2.518, -5.036, -3.561], [-2.518, -2.518, -3.561], [-5.036, -2.518, -3.561], [-5.036, -8.812, -2.67], [-5.036, -6.294, -2.67], [-5.036, -3.777, -2.67], [-2.518, -8.812, -2.67], [-2.518, -6.294, -2.67], [-2.518, -3.777, -2.67], [-2.518, -1.259, -2.67], [-5.036, -1.259, -2.67], [-1.259, -1.259, -1.78], [-3.777, -8.812, -1.78], [-3.777, -6.294, -1.78], [-3.777, -1.259, -1.78], [-6.294, -8.812, -1.78], [-6.294, -6.294, -1.78], [-1.259, -3.777, -1.78], [-3.777, -3.777, -1.78], [-3.777, -10.071, -0.89], [-3.777, -7.553, -0.89], [-3.777, -5.036, -0.89], [-3.777, 0.0, -0.89], [-6.294, -7.553, -0.89], [-6.294, -5.036, -0.89], [-1.259, -2.518, -0.89], [-3.777, -2.518, -0.89], [-5.036, -2.518, 0.0], [-2.518, -10.071, 0.0], [-2.518, -7.553, 0.0], [-2.518, -2.518, 0.0], [-5.036, -10.071, 0.0], [-5.036, -7.553, 0.0], [-5.036, -5.036, 0.0], [-2.518, -5.036, 0.0], [-5.036, -1.259, 0.89], [-2.518, -8.812, 0.89], [-2.518, -6.294, 0.89], [-2.518, -1.259, 0.89], [-5.036, -8.812, 0.89], [-5.036, -6.294, 0.89], [-5.036, -3.777, 0.89], [-2.518, -3.777, 0.89], [-3.777, -3.777, 1.78], [-3.777, -1.259, 1.78], [-6.294, -8.812, 1.78], [-1.259, -3.777, 1.78], [-1.259, -1.259, 1.78], [-3.777, -8.812, 1.78], [-3.777, -6.294, 1.78], [-6.294, -6.294, 1.78], [-3.777, -2.518, 2.67], [-6.294, -10.071, 2.67], [-6.294, -7.553, 2.67], [-1.259, -2.518, 2.67], [-3.777, -10.071, 2.67], [-3.777, -7.553, 2.67], [-3.777, -5.036, 2.67], [-1.259, -5.036, 2.67], [-2.518, -5.036, 3.561], [-2.518, -2.518, 3.561], [-5.036, -10.071, 3.561], [-5.036, -5.036, 3.561], [-5.036, -2.518, 3.561], [-2.518, -10.071, 3.561], [-2.518, -7.553, 3.561], [-5.036, -7.553, 3.561], [-2.525, -8.811, 4.386], [-5.041, -8.812, 4.39], [-5.041, -6.307, 4.47], [-5.038, -1.248, 4.467], [-2.515, -6.304, 4.466], [-2.523, -1.246, 4.475], [-5.03, -3.78, 4.49], [-2.519, -3.776, 4.486], [-3.782, -8.806, 5.222], [-6.299, -8.818, 5.218], [-6.295, -6.334, 5.349], [-1.258, -1.22, 5.349], [-1.264, -3.78, 5.356], [-3.776, -6.335, 5.382], [-3.784, -1.222, 5.394], [-3.775, -3.776, 5.416], [-3.789, -9.981, 6.188], [-6.301, -7.642, 6.187], [-3.784, -7.655, 6.196], [-6.303, -9.964, 6.204], [-1.254, -2.481, 6.298], [-6.292, -5.078, 6.301], [-3.774, -2.473, 6.339], [-3.77, -5.088, 6.334], [-2.513, -8.005, 7.001], [-5.05, -8.028, 7.007], [-5.029, -9.619, 7.013], [-2.539, -9.6, 7.018], [-2.475, -5.158, 7.182], [-5.076, -2.397, 7.181], [-2.475, -2.403, 7.18], [-5.073, -5.168, 7.18], [-1.257, -0.873, 8.331], [-6.289, -6.695, 8.332], [-1.242, -3.782, 8.401], [-3.79, -2.336, 8.716], [-3.787, -5.239, 8.719], [-3.76, -8.095, 8.767], [-6.28, -9.577, 8.785], [-2.172, -2.314, 10.943], [-4.798, -6.673, 10.957], [-2.167, -5.178, 10.953], [-4.807, -0.848, 10.957], [-4.746, -3.761, 10.982], [-2.197, -7.992, 10.994], [-4.716, -9.577, 11.017], [-1.372, -3.749, 13.321], [-3.86, -2.304, 13.326], [-1.357, -0.895, 13.346], [-6.39, -6.608, 13.351], [-3.86, -5.212, 13.326], [-6.404, -9.494, 13.352], [-3.876, -8.077, 13.353], [-4.732, -3.772, 15.695], [-2.213, -2.297, 15.706], [-4.724, -0.89, 15.703], [-4.718, -6.626, 15.726], [-2.232, -5.169, 15.72], [-4.732, -9.485, 15.716], [-2.228, -8.081, 15.726]]}, "structure_relaxed_in_r2scan": {"lattice_angstrom": [[-5.035, 0.0, 0.0], [-2.518, -10.071, 0.0], [1.686, 0.906, 31.726]], "species": ["Ti", "Ti", "Ti", "Ti", "Ti", "Ti", "Ti", "Ti", "Ti", "Ti", "Ti", "Ti", "Ti", "Ti", "C", "C", "C", "C", "C", "C", "C", "C", "C", "C", "C", "C", "C", "C", "C", "C", "C", "C", "C", "C", "C", "C", "C", "C", "C", "C", "C", "C", "C", "C", "C", "C", "C", "C", "C", "C", "C", "C", "C", "C", "C", "C", "C", "C", "C", "C", "C", "C", "C", "C", "C", "C", "C", "C", "C", "C", "C", "C", "C", "C", "C", "C", "C", "C", "C", "C", "C", "C", "C", "C", "C", "C", "C", "C", "C", "C", "C", "C", "C", "C", "C", "C", "C", "C", "C", "C", "C", "C", "C", "C", "C", "C", "C", "C", "C", "C", "C", "C", "C", "C", "C", "C", "C", "C", "C", "C", "C", "C", "C", "C", "C", "C", "C", "C", "C", "C", "C", "C", "C", "C", "C", "C", "C", "C", "C", "C", "C", "C", "C", "C", "C", "C", "C", "C", "C", "C", "C", "C", "C", "C", "C", "C", "C", "C", "C", "C", "C", "C", "C", "C", "C", "C", "C", "C", "C", "C", "C", "C", "C", "C", "Ti", "Ti", "Ti", "Ti", "Ti", "Ti", "Ti", "Ti", "Ti", "Ti", "Ti", "Ti", "Ti", "Ti", "Ti", "Ti", "Ti", "Ti", "Ti", "Ti", "Ti", "Ti", "Ti", "Ti", "Ti", "Ti", "Ti", "Ti"], "cartesian_positions_angstrom": [[-5.501, -3.328, -13.603], [-2.994, -1.725, -13.606], [-2.974, -7.558, -13.728], [-0.358, -0.37, -13.65], [-2.862, -4.665, -13.644], [-5.51, -9.005, -13.63], [-5.516, -6.113, -13.628], [-1.3, -1.738, -11.448], [-3.817, -3.301, -11.442], [-3.768, -9.003, -11.46], [-3.767, -6.1, -11.463], [-6.325, -7.554, -11.091], [-1.271, -4.655, -11.004], [-3.788, -0.381, -11.009], [-5.074, -6.182, -9.864], [-5.073, -8.92, -9.864], [-2.484, -8.924, -9.86], [-2.484, -6.179, -9.86], [-5.025, -1.708, -9.676], [-2.507, -3.324, -9.672], [-2.531, -1.698, -9.662], [-5.05, -3.333, -9.66], [-3.779, -6.252, -9.022], [-3.778, -8.858, -9.019], [-6.294, -8.85, -8.965], [-6.295, -6.253, -8.962], [-1.261, -1.356, -8.857], [-3.779, -3.68, -8.856], [-1.262, -3.679, -8.827], [-3.78, -1.356, -8.829], [-3.779, -7.553, -8.105], [-6.292, -7.554, -8.05], [-1.253, -0.034, -8.062], [-3.778, -5.005, -8.065], [-3.77, -0.035, -8.024], [-1.261, -4.998, -8.019], [-1.261, -2.511, -7.87], [-3.777, -2.525, -7.871], [-5.031, -7.557, -7.176], [-2.522, -7.555, -7.181], [-5.032, -0.02, -7.144], [-2.509, -0.027, -7.142], [-5.031, -5.017, -7.143], [-2.525, -5.024, -7.144], [-5.036, -2.519, -7.031], [-2.519, -2.525, -7.028], [-2.526, -6.295, -6.265], [-5.035, -6.292, -6.268], [-2.516, -8.817, -6.269], [-5.024, -8.822, -6.27], [-5.036, -1.252, -6.196], [-2.516, -1.258, -6.192], [-5.036, -3.786, -6.194], [-2.521, -3.794, -6.194], [-6.297, -6.299, -5.363], [-3.771, -8.813, -5.362], [-6.287, -8.811, -5.367], [-3.781, -6.3, -5.359], [-1.256, -1.246, -5.318], [-3.778, -3.79, -5.318], [-3.778, -1.248, -5.319], [-1.261, -3.792, -5.317], [-6.294, -7.556, -4.464], [-3.777, -7.558, -4.461], [-3.776, -5.042, -4.448], [-6.295, -5.044, -4.447], [-3.777, -10.066, -4.445], [-6.294, -10.065, -4.45], [-1.259, -2.518, -4.44], [-3.777, -2.519, -4.44], [-5.036, -10.071, -3.561], [-5.036, -7.553, -3.561], [-5.036, -5.036, -3.561], [-2.518, -10.071, -3.561], [-2.518, -7.553, -3.561], [-2.518, -5.036, -3.561], [-2.518, -2.518, -3.561], [-5.036, -2.518, -3.561], [-5.036, -8.812, -2.67], [-5.036, -6.294, -2.67], [-5.036, -3.777, -2.67], [-2.518, -8.812, -2.67], [-2.518, -6.294, -2.67], [-2.518, -3.777, -2.67], [-2.518, -1.259, -2.67], [-5.036, -1.259, -2.67], [-1.259, -1.259, -1.78], [-3.777, -8.812, -1.78], [-3.777, -6.294, -1.78], [-3.777, -1.259, -1.78], [-6.294, -8.812, -1.78], [-6.294, -6.294, -1.78], [-1.259, -3.777, -1.78], [-3.777, -3.777, -1.78], [-3.777, -10.071, -0.89], [-3.777, -7.553, -0.89], [-3.777, -5.036, -0.89], [-3.777, 0.0, -0.89], [-6.294, -7.553, -0.89], [-6.294, -5.036, -0.89], [-1.259, -2.518, -0.89], [-3.777, -2.518, -0.89], [-5.036, -2.518, 0.0], [-2.518, -10.071, 0.0], [-2.518, -7.553, 0.0], [-2.518, -2.518, 0.0], [-5.036, -10.071, 0.0], [-5.036, -7.553, 0.0], [-5.036, -5.036, 0.0], [-2.518, -5.036, 0.0], [-5.036, -1.259, 0.89], [-2.518, -8.812, 0.89], [-2.518, -6.294, 0.89], [-2.518, -1.259, 0.89], [-5.036, -8.812, 0.89], [-5.036, -6.294, 0.89], [-5.036, -3.777, 0.89], [-2.518, -3.777, 0.89], [-3.777, -3.777, 1.78], [-3.777, -1.259, 1.78], [-6.294, -8.812, 1.78], [-1.259, -3.777, 1.78], [-1.259, -1.259, 1.78], [-3.777, -8.812, 1.78], [-3.777, -6.294, 1.78], [-6.294, -6.294, 1.78], [-3.777, -2.518, 2.67], [-6.294, -10.071, 2.67], [-6.294, -7.553, 2.67], [-1.259, -2.518, 2.67], [-3.777, -10.071, 2.67], [-3.777, -7.553, 2.67], [-3.777, -5.036, 2.67], [-1.259, -5.036, 2.67], [-2.518, -5.036, 3.561], [-2.518, -2.518, 3.561], [-5.036, -10.071, 3.561], [-5.036, -5.036, 3.561], [-5.036, -2.518, 3.561], [-2.518, -10.071, 3.561], [-2.518, -7.553, 3.561], [-5.036, -7.553, 3.561], [-2.514, -8.812, 4.389], [-5.035, -8.813, 4.389], [-5.03, -6.305, 4.474], [-5.034, -1.247, 4.475], [-2.519, -6.306, 4.475], [-2.522, -1.247, 4.475], [-5.034, -3.775, 4.487], [-2.519, -3.778, 4.489], [-3.774, -8.808, 5.223], [-6.292, -8.818, 5.226], [-6.292, -6.325, 5.356], [-1.26, -1.23, 5.358], [-1.257, -3.776, 5.368], [-3.774, -6.323, 5.397], [-3.778, -1.23, 5.397], [-3.776, -3.777, 5.422], [-3.773, -9.978, 6.175], [-6.29, -7.648, 6.174], [-3.77, -7.652, 6.2], [-6.292, -9.975, 6.201], [-1.259, -2.485, 6.286], [-6.295, -5.07, 6.286], [-3.775, -2.476, 6.341], [-3.775, -5.077, 6.341], [-2.501, -7.992, 7.009], [-5.044, -8.001, 7.019], [-5.021, -9.637, 7.009], [-2.526, -9.625, 7.021], [-2.48, -5.139, 7.186], [-5.068, -2.414, 7.181], [-2.48, -2.418, 7.185], [-5.068, -5.139, 7.182], [-1.248, -0.883, 8.343], [-6.283, -6.667, 8.34], [-1.23, -3.773, 8.416], [-3.786, -2.329, 8.787], [-3.786, -5.23, 8.791], [-3.742, -8.032, 8.781], [-6.256, -9.599, 8.792], [-2.059, -2.332, 10.96], [-4.701, -6.674, 10.977], [-2.045, -5.221, 10.955], [-4.69, -0.9, 10.987], [-4.595, -3.776, 11.053], [-2.066, -8.002, 10.939], [-4.564, -9.611, 10.945], [-1.294, -3.77, 13.311], [-3.757, -2.326, 13.406], [-1.266, -0.915, 13.375], [-6.289, -6.626, 13.372], [-3.761, -5.248, 13.386], [-6.302, -9.524, 13.383], [-3.788, -8.098, 13.39], [-4.645, -3.803, 15.685], [-2.11, -2.333, 15.67], [-4.632, -0.904, 15.675], [-4.602, -6.658, 15.747], [-2.139, -5.18, 15.668], [-4.635, -9.515, 15.684], [-2.14, -8.104, 15.654]]}}, {"contact_face": "(0001)", "contact_strains_percent": [3.8, -4.5], "area_angstrom2": 44.4, "formula": "C140Ti36", "electron_barrier_eV": 3.63, "hole_barrier_eV": 1.66, "interface_energy_J_per_m2": 1.96, "k_mesh": [6, 4, 1], "largest_force_eV_per_angstrom": 0.344, "relaxation_settled": true, "thickest_mixed_layer_angstrom": 0.0, "contact_atoms": 36, "contact_atoms_over_3.6_angstrom_from_the_semiconductors": 24, "structure_from_the_learned_potential": {"lattice_angstrom": [[2.518, 5.035, 0.0], [-7.553, 2.518, 0.0], [-2.193, 1.125, 31.571]], "species": ["Ti", "Ti", "Ti", "Ti", "Ti", "Ti", "Ti", "Ti", "Ti", "Ti", "Ti", "Ti", "C", "C", "C", "C", "C", "C", "C", "C", "C", "C", "C", "C", "C", "C", "C", "C", "C", "C", "C", "C", "C", "C", "C", "C", "C", "C", "C", "C", "C", "C", "C", "C", "C", "C", "C", "C", "C", "C", "C", "C", "C", "C", "C", "C", "C", "C", "C", "C", "C", "C", "C", "C", "C", "C", "C", "C", "C", "C", "C", "C", "C", "C", "C", "C", "C", "C", "C", "C", "C", "C", "C", "C", "C", "C", "C", "C", "C", "C", "C", "C", "C", "C", "C", "C", "C", "C", "C", "C", "C", "C", "C", "C", "C", "C", "C", "C", "C", "C", "C", "C", "C", "C", "C", "C", "C", "C", "C", "C", "C", "C", "C", "C", "C", "C", "C", "C", "C", "C", "C", "C", "C", "C", "C", "C", "C", "C", "C", "C", "C", "C", "C", "C", "C", "C", "C", "C", "C", "C", "C", "C", "Ti", "Ti", "Ti", "Ti", "Ti", "Ti", "Ti", "Ti", "Ti", "Ti", "Ti", "Ti", "Ti", "Ti", "Ti", "Ti", "Ti", "Ti", "Ti", "Ti", "Ti", "Ti", "Ti", "Ti"], "cartesian_positions_angstrom": [[0.405, 4.055, -12.818], [-4.317, 6.663, -12.724], [-2.464, 4.052, -12.726], [-5.465, 4.016, -12.713], [-3.91, 1.631, -12.695], [-0.989, 1.518, -12.613], [0.906, 2.486, -10.531], [-0.769, 5.103, -10.509], [-3.73, 5.049, -10.492], [-2.1, 2.601, -10.2], [2.164, 5.017, -10.193], [-5.004, 2.539, -10.162], [-3.655, 3.743, -8.942], [-3.862, 6.347, -8.943], [-6.395, 3.751, -8.912], [-3.656, 1.3, -8.893], [-1.282, 1.263, -8.82], [0.799, 3.804, -8.826], [-0.799, 3.783, -8.815], [-3.773, 5.046, -8.11], [-6.318, 2.518, -8.05], [-3.751, 2.541, -8.044], [1.192, 2.501, -8.038], [-1.182, 5.074, -8.019], [-1.226, 2.523, -7.994], [1.224, 5.048, -7.986], [-2.504, 5.055, -7.172], [-5.048, 5.035, -7.176], [-5.034, 2.523, -7.123], [2.499, 5.012, -7.098], [-2.492, 2.557, -7.099], [0.001, 2.477, -7.069], [0.006, 5.086, -7.052], [-2.508, 6.303, -6.25], [-5.043, 3.782, -6.258], [-2.512, 3.808, -6.244], [-5.039, 6.279, -6.247], [-0.002, 1.24, -6.202], [0.005, 3.782, -6.211], [-2.51, 1.287, -6.197], [-3.776, 6.284, -5.353], [-3.775, 3.79, -5.355], [-1.255, 3.789, -5.338], [-3.777, 1.273, -5.33], [-6.287, 3.772, -5.331], [1.26, 3.778, -5.332], [-1.257, 1.267, -5.315], [-3.78, 5.037, -4.458], [-6.29, 2.513, -4.455], [-3.778, 2.53, -4.455], [-6.292, 5.042, -4.446], [-1.259, 2.528, -4.437], [-1.258, 5.043, -4.449], [1.257, 5.042, -4.44], [0.0, 0.0, -3.561], [0.0, 2.518, -3.561], [-5.036, 2.518, -3.561], [-5.036, 5.036, -3.561], [0.0, 5.036, -3.561], [-2.518, 2.518, -3.561], [-2.518, 5.036, -3.561], [0.0, 1.259, -2.67], [0.0, 3.777, -2.67], [-5.036, 3.777, -2.67], [-5.036, 6.294, -2.67], [-2.518, 1.259, -2.67], [-2.518, 3.777, -2.67], [-2.518, 6.294, -2.67], [-3.777, 6.294, -1.78], [-6.294, 3.777, -1.78], [-3.777, 1.259, -1.78], [-3.777, 3.777, -1.78], [1.259, 3.777, -1.78], [-1.259, 1.259, -1.78], [-1.259, 3.777, -1.78], [-6.294, 2.518, -0.89], [1.259, 2.518, -0.89], [-3.777, 2.518, -0.89], [-3.777, 5.036, -0.89], [1.259, 5.036, -0.89], [-1.259, 2.518, -0.89], [-1.259, 5.036, -0.89], [-2.518, 5.036, 0.0], [-5.036, 2.518, 0.0], [0.0, 5.036, 0.0], [-2.518, 2.518, 0.0], [-5.036, 5.036, 0.0], [0.0, 0.0, 0.0], [0.0, 2.518, 0.0], [-2.518, 6.294, 0.89], [-5.036, 3.777, 0.89], [-2.518, 1.259, 0.89], [-2.518, 3.777, 0.89], [-5.036, 6.294, 0.89], [0.0, 1.259, 0.89], [0.0, 3.777, 0.89], [-1.259, 3.777, 1.78], [-3.777, 1.259, 1.78], [1.259, 3.777, 1.78], [-1.259, 1.259, 1.78], [-3.777, 3.777, 1.78], [-3.777, 6.294, 1.78], [-6.294, 3.777, 1.78], [-1.259, 5.036, 2.67], [-3.777, 2.518, 2.67], [1.259, 5.036, 2.67], [-1.259, 2.518, 2.67], [-3.777, 5.036, 2.67], [-6.294, 2.518, 2.67], [1.259, 2.518, 2.67], [0.0, 2.518, 3.561], [0.0, 5.036, 3.561], [-5.036, 5.036, 3.561], [0.0, 0.0, 3.561], [-2.518, 2.518, 3.561], [-2.518, 5.036, 3.561], [-5.036, 2.518, 3.561], [-2.52, 1.259, 4.432], [0.003, 1.252, 4.446], [0.003, 3.771, 4.446], [-2.52, 6.302, 4.448], [-2.523, 3.783, 4.449], [-5.04, 6.285, 4.465], [-5.031, 3.784, 4.463], [-1.264, 1.243, 5.309], [-3.772, 1.278, 5.314], [-1.259, 3.784, 5.316], [1.253, 3.756, 5.365], [-6.297, 3.774, 5.364], [-3.773, 3.791, 5.364], [-3.773, 6.293, 5.366], [-1.262, 2.481, 6.165], [-1.257, 5.082, 6.175], [1.239, 5.013, 6.209], [-3.754, 2.541, 6.219], [-6.296, 2.515, 6.236], [-6.316, 5.024, 6.287], [-3.76, 5.044, 6.29], [-0.034, 5.049, 7.103], [-2.477, 2.516, 7.106], [-0.076, 2.495, 7.138], [-2.444, 5.07, 7.15], [2.49, 5.027, 7.161], [-5.012, 2.539, 7.164], [-5.038, 5.038, 7.22], [-0.456, 3.788, 7.93], [-2.515, 1.265, 7.933], [-2.055, 3.767, 7.938], [-0.113, 1.234, 8.006], [-2.41, 6.338, 8.02], [-4.945, 3.743, 8.054], [-5.149, 6.343, 8.057], [-6.311, 2.514, 9.277], [-3.412, 2.548, 9.31], [0.855, 4.966, 9.308], [-5.073, 5.04, 9.605], [-0.482, 2.465, 9.626], [-2.161, 5.082, 9.643], [-2.777, 0.992, 11.73], [0.132, 0.874, 11.808], [-3.334, 6.052, 11.827], [-4.497, 3.405, 11.845], [1.215, 3.495, 11.84], [-1.659, 3.502, 11.94], [-3.142, 2.692, 14.2], [-1.863, 5.212, 14.149], [-4.825, 5.2, 14.151], [-0.213, 2.668, 14.199], [-6.058, 2.692, 14.183], [1.063, 5.179, 14.145], [-4.518, 3.498, 16.544], [-3.239, 6.007, 16.487], [1.376, 3.477, 16.537], [-1.587, 3.47, 16.542], [0.082, 0.951, 16.502], [-0.312, 5.988, 16.486]]}, "structure_relaxed_in_r2scan": {"lattice_angstrom": [[2.518, 5.035, 0.0], [-7.553, 2.518, 0.0], [-2.616, 0.666, 31.64]], "species": ["Ti", "Ti", "Ti", "Ti", "Ti", "Ti", "Ti", "Ti", "Ti", "Ti", "Ti", "Ti", "C", "C", "C", "C", "C", "C", "C", "C", "C", "C", "C", "C", "C", "C", "C", "C", "C", "C", "C", "C", "C", "C", "C", "C", "C", "C", "C", "C", "C", "C", "C", "C", "C", "C", "C", "C", "C", "C", "C", "C", "C", "C", "C", "C", "C", "C", "C", "C", "C", "C", "C", "C", "C", "C", "C", "C", "C", "C", "C", "C", "C", "C", "C", "C", "C", "C", "C", "C", "C", "C", "C", "C", "C", "C", "C", "C", "C", "C", "C", "C", "C", "C", "C", "C", "C", "C", "C", "C", "C", "C", "C", "C", "C", "C", "C", "C", "C", "C", "C", "C", "C", "C", "C", "C", "C", "C", "C", "C", "C", "C", "C", "C", "C", "C", "C", "C", "C", "C", "C", "C", "C", "C", "C", "C", "C", "C", "C", "C", "C", "C", "C", "C", "C", "C", "C", "C", "C", "C", "C", "C", "Ti", "Ti", "Ti", "Ti", "Ti", "Ti", "Ti", "Ti", "Ti", "Ti", "Ti", "Ti", "Ti", "Ti", "Ti", "Ti", "Ti", "Ti", "Ti", "Ti", "Ti", "Ti", "Ti", "Ti"], "cartesian_positions_angstrom": [[0.707, 4.256, -12.739], [-4.026, 6.884, -12.73], [-2.26, 4.323, -12.782], [-5.219, 4.227, -12.748], [-3.64, 1.88, -12.695], [-0.737, 1.778, -12.669], [1.022, 2.504, -10.528], [-0.683, 5.137, -10.584], [-3.696, 5.05, -10.554], [-2.003, 2.706, -10.396], [2.2, 5.088, -10.147], [-4.909, 2.509, -10.154], [-3.659, 3.735, -8.953], [-3.787, 6.328, -8.963], [-6.407, 3.739, -8.943], [-3.38, 1.276, -8.81], [-1.659, 1.246, -8.82], [0.817, 3.79, -8.821], [-0.83, 3.776, -8.826], [-3.752, 5.036, -8.12], [-6.316, 2.51, -8.06], [-3.71, 2.537, -8.014], [1.193, 2.481, -8.055], [-1.169, 5.041, -7.992], [-1.264, 2.518, -7.996], [1.168, 5.027, -7.967], [-2.492, 5.05, -7.174], [-5.044, 5.029, -7.195], [-5.022, 2.519, -7.149], [2.486, 5.019, -7.133], [-2.494, 2.576, -7.076], [-0.02, 2.454, -7.097], [-0.006, 5.037, -7.015], [-2.509, 6.302, -6.264], [-5.037, 3.778, -6.267], [-2.508, 3.807, -6.225], [-5.043, 6.277, -6.265], [-0.011, 1.23, -6.22], [-0.005, 3.754, -6.198], [-2.512, 1.278, -6.188], [-3.776, 6.29, -5.367], [-3.779, 3.796, -5.353], [-1.259, 3.777, -5.323], [-3.781, 1.27, -5.337], [-6.292, 3.768, -5.351], [1.262, 3.759, -5.34], [-1.26, 1.255, -5.317], [-3.779, 5.041, -4.459], [-6.291, 2.514, -4.463], [-3.781, 2.525, -4.456], [-6.291, 5.029, -4.452], [-1.259, 2.516, -4.438], [-1.259, 5.039, -4.447], [1.261, 5.027, -4.445], [0.0, 0.0, -3.561], [0.0, 2.518, -3.561], [-5.036, 2.518, -3.561], [-5.036, 5.036, -3.561], [0.0, 5.036, -3.561], [-2.518, 2.518, -3.561], [-2.518, 5.036, -3.561], [0.0, 1.259, -2.67], [0.0, 3.777, -2.67], [-5.036, 3.777, -2.67], [-5.036, 6.294, -2.67], [-2.518, 1.259, -2.67], [-2.518, 3.777, -2.67], [-2.518, 6.294, -2.67], [-3.777, 6.294, -1.78], [-6.294, 3.777, -1.78], [-3.777, 1.259, -1.78], [-3.777, 3.777, -1.78], [1.259, 3.777, -1.78], [-1.259, 1.259, -1.78], [-1.259, 3.777, -1.78], [-6.294, 2.518, -0.89], [1.259, 2.518, -0.89], [-3.777, 2.518, -0.89], [-3.777, 5.036, -0.89], [1.259, 5.036, -0.89], [-1.259, 2.518, -0.89], [-1.259, 5.036, -0.89], [-2.518, 5.036, 0.0], [-5.036, 2.518, 0.0], [0.0, 5.036, 0.0], [-2.518, 2.518, 0.0], [-5.036, 5.036, 0.0], [0.0, 0.0, 0.0], [0.0, 2.518, 0.0], [-2.518, 6.294, 0.89], [-5.036, 3.777, 0.89], [-2.518, 1.259, 0.89], [-2.518, 3.777, 0.89], [-5.036, 6.294, 0.89], [0.0, 1.259, 0.89], [0.0, 3.777, 0.89], [-1.259, 3.777, 1.78], [-3.777, 1.259, 1.78], [1.259, 3.777, 1.78], [-1.259, 1.259, 1.78], [-3.777, 3.777, 1.78], [-3.777, 6.294, 1.78], [-6.294, 3.777, 1.78], [-1.259, 5.036, 2.67], [-3.777, 2.518, 2.67], [1.259, 5.036, 2.67], [-1.259, 2.518, 2.67], [-3.777, 5.036, 2.67], [-6.294, 2.518, 2.67], [1.259, 2.518, 2.67], [0.0, 2.518, 3.561], [0.0, 5.036, 3.561], [-5.036, 5.036, 3.561], [0.0, 0.0, 3.561], [-2.518, 2.518, 3.561], [-2.518, 5.036, 3.561], [-5.036, 2.518, 3.561], [-2.52, 1.258, 4.432], [0.002, 1.252, 4.449], [0.002, 3.77, 4.446], [-2.521, 6.301, 4.449], [-2.521, 3.784, 4.446], [-5.032, 6.285, 4.463], [-5.035, 3.786, 4.464], [-1.266, 1.235, 5.316], [-3.773, 1.281, 5.319], [-1.259, 3.776, 5.318], [1.254, 3.757, 5.356], [-6.3, 3.78, 5.367], [-3.772, 3.798, 5.359], [-3.77, 6.299, 5.369], [-1.258, 2.477, 6.172], [-1.256, 5.073, 6.178], [1.24, 5.006, 6.215], [-3.754, 2.545, 6.217], [-6.294, 2.523, 6.242], [-6.311, 5.031, 6.293], [-3.763, 5.046, 6.29], [-0.035, 5.036, 7.101], [-2.476, 2.514, 7.094], [-0.076, 2.49, 7.146], [-2.448, 5.061, 7.141], [2.49, 5.026, 7.146], [-5.006, 2.527, 7.15], [-5.037, 5.038, 7.223], [-0.44, 3.778, 7.946], [-2.505, 1.259, 7.949], [-2.088, 3.768, 7.928], [-0.132, 1.22, 8.01], [-2.378, 6.329, 8.017], [-4.971, 3.742, 8.058], [-5.111, 6.338, 8.06], [-6.277, 2.517, 9.281], [-3.391, 2.535, 9.347], [0.875, 4.953, 9.352], [-5.016, 5.042, 9.647], [-0.382, 2.432, 9.671], [-2.135, 5.041, 9.648], [-2.869, 0.77, 11.778], [0.026, 0.689, 11.815], [-3.418, 5.862, 11.843], [-4.616, 3.219, 11.83], [1.161, 3.314, 11.857], [-1.799, 3.303, 11.864], [-3.262, 2.461, 14.229], [-1.931, 4.955, 14.209], [-4.912, 4.952, 14.195], [-0.313, 2.448, 14.265], [-6.163, 2.471, 14.203], [0.99, 4.973, 14.188], [-4.701, 3.312, 16.531], [-3.387, 5.825, 16.464], [1.201, 3.324, 16.521], [-1.776, 3.308, 16.547], [-0.063, 0.76, 16.532], [-0.448, 5.801, 16.53]]}}], "run_times": ["structure search with the learned potential PET-MAD, 3 runs (162 to 202 atoms): 1,077 to 1,498 s each on 16 vCPUs (AMD EPYC).", "r²SCAN relaxation in our DFT code, 3 runs (162 to 202 atoms): 396 to 620 s each on 16 vCPUs (AMD EPYC).", "r²SCAN single point in our DFT code (162 atoms): 935 s on 16 vCPUs (Intel Xeon).", "r²SCAN single point in our DFT code, 2 runs (176 to 202 atoms): 148 to 205 s each on 16 vCPUs (AMD EPYC, Intel Xeon)."]}